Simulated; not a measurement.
{"formula": "VMnFeGe", "space_group": "F-43m", "property": "plasma frequency and Fermi velocity", "method": {"name": "r²SCAN", "program": "The DFT code and BoltzTraP2 26.3.1", "known_error": "In our tests on 28 metals, its plasma frequencies missed the measured ones by 13% in the median and were mostly too high, most of all in the magnets Fe and FeSn, at 1.7 and 2.6 times the measured."}, "notes": ["BoltzTraP2 interpolated the bands from 364 irreducible k-points. The sums over the Fermi surface are at 300 K, without spin–orbit coupling. The plasma frequency is Drude's, unscreened. All electrons are taken to have one mean free path λ, which isn't calculated. Correlations that make electrons heavier are left out.", "The remaining notes are on the crystal's structure and ground state.", "r²SCAN puts the magnetic metals Cr, Fe and Co too low in energy beside many of their compounds, so one that has been made can seem unstable, most of all where that element is among its competing phases."], "caution": "Some of these results are doubtful; see the notes after them.", "values": {"plasma_frequency_eV": 0.87, "rms_fermi_velocity_1e5_m_per_s": 2.21, "resistivity_times_mean_free_path_1e-16_ohm_m2": 148}, "structure": {"cell": {"a": 5.674}, "sites": [["V", "4a", 0, 0, 0], ["Mn", "4c", 0.25, 0.25, 0.25], ["Fe", "4d", 0.75, 0.75, 0.75], ["Ge", "4b", 0.5, 0.5, 0.5]], "relaxed_in": "r²SCAN", "starting_structure": "a calculated one from the Open Quantum Materials Database"}, "ground_state": {"method": "r²SCAN", "program": "dft", "energy_above_hull_meV_per_atom": 99, "magnetic_order": "none"}, "notes_on_the_results": {"notes": ["On their own k-mesh, these sums have 0.068 states per eV and atom at the Fermi level.", "In this method it has few carriers, whose number rests on a slight overlap of the bands, so these figures are only rough.", "The remaining notes are on the crystal's structure and ground state.", "The ground state's bands, in r²SCAN, touch or overlap only slightly, and that functional can close a real gap."]}, "run_times": {"this_property": ["r²SCAN single point with band energies, 5 runs (4 atoms, 1,024 k-points): from 6 s (bands at 72 k-points) to 18 s (bands at 364 k-points) on 4 vCPUs (AMD EPYC), summing to 64 s.", "BoltzTraP2, band interpolation and Boltzmann transport, 3 runs (4 atoms, 4 bands): from 3 s (72 irreducible k-points) to 5 s (364 irreducible k-points) on 4 vCPUs (Intel Xeon), summing to 11 s.", "Together these used 5.0 vCPU-minutes."]}}